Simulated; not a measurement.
{"formula": "Ga2TeSe2", "space_group": "Cc", "property": "band gap", "method": {"name": "HSE06, without phonons or spin–orbit coupling, but for the values that name the coupling", "program": "dft", "known_error": "In our tests on 150 semiconductors to which it gave 1 to 4 eV, HSE06 missed the measured gap by 0.3 eV on average, and was up to about 1 eV too narrow in ionic ones."}, "notes": ["The change that spin–orbit coupling makes to the gap is from HSE06 made self-consistent with it.", "In our tests on 16 gaps under 4 eV, HSE06 with the coupling was 0.2 eV narrower than measured on average, and it can be 1 eV narrower in an ionic crystal."], "caution": "The crystal's structure or ground state is in some doubt; see the notes after the results.", "structure": {"cell": {"a": 11.899, "b": 7.017, "c": 7.638, "beta": 120.88}, "sites": [["Ga", "4a", 0, 0.0547, 0], ["Ga", "4a", 0.1673, 0.3934, 0.5057], ["Te", "4a", 0.0171, 0.4164, 0.1082], ["Se", "4a", 0.2065, 0.0895, 0.6528], ["Se", "4a", 0.3642, 0.4118, 0.1246]], "relaxed_in": "r²SCAN+rVV10", "starting_structure": "a calculated one from the Open Quantum Materials Database"}, "values": {"band_gap_eV": 2.12, "gap_type": "direct", "valence_top_at": "Γ", "conduction_bottom_at": "Γ", "least_direct_gap_eV": 2.12, "band_gap_with_spin_orbit_eV": 2.01, "least_direct_gap_with_spin_orbit_eV": 2.01}, "ground_state": {"method": "r²SCAN+rVV10", "program": "dft", "energy_above_hull_meV_per_atom": 26, "band_gap_eV": 1.65, "band_gap_with_spin_orbit_eV": 1.55, "magnetic_order": "none"}, "notes_on_the_results": {"notes": ["The remaining notes are on the crystal's structure and ground state.", "The crystal lies 26 meV per atom above another structure of this formula, one from the Materials Project in space group I4_1md."]}, "run_times": {"this_property": ["HSE06 single point with band energies (10 atoms, 36 k-points, bands at 4 k-points): 26 s on 16 vCPUs (AMD EPYC).", "HSE06 single point (10 atoms, 16 k-points): 13 s on 16 vCPUs (AMD EPYC).", "HSE06+SOC single point (10 atoms, 16 k-points): 1.7 min on 16 vCPUs (AMD EPYC).", "Together these used 38 vCPU-minutes."]}}